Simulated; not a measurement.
{"reaction": "[TeCl(OH)₃(H₂O)₂] + Cl⁻ + H⁺ ⇌ [TeCl₂(OH)₂(H₂O)] + 2 H₂O", "what": "Exchange of hydroxide, oxide or water for Cl⁻, and a proton, to give Te(IV) with 2 × chloride, at a net charge of 0", "ligand": {"name": "chloride", "as_a_neutral_molecule": "HCl", "SMILES_without_its_movable_protons,_and_with_its_donors_numbered": "[Cl-:1]"}, "about": "An equilibrium in water at 25 °C and infinite dilution, of the sort that decides what wet etches, cleans and polishes dissolve and keep in solution. A complex here has one central atom, and is given in its lowest form found, with whatever number of bound waters that has. Ions and ligands are crossed to fill series, so many of these species would really precipitate, polymerise or react further, or form too slowly to be seen, and none of that is considered.", "series": ["Exchange of hydroxide, oxide or water for Cl⁻, and a proton, to give M(IV) with 2 × chloride, at a net charge of 0", "Exchange of hydroxide, oxide or water for L, with a charge of −1, and a proton, to give Te(IV) with 2 × L, at a net charge of 0", "Exchange of hydroxide, oxide or water for Cl⁻, and a proton, to give Te(IV) with n × chloride, at a net charge of 0", "Exchange of hydroxide, oxide or water for Cl⁻, and a proton, to give Te(IV) with 2 × chloride, at a net charge of q"], "method": {"solvent": "There are two models of the water, both inside a continuum. The fuller one gives each solute 12 explicit outer waters, beyond any that are bound to its centre. The other has no outer waters. The continuum has no hydrogen bonds, and hydrates small or highly charged ions too weakly, so without outer waters a reaction that neutralises charge is often too favourable by many powers of ten.", "structures": "The learned potential OrbMol-v2, with a cheap continuum and corrections from DFT, searched the number of bound waters, the donors, the protons' places, the shape and the conformation. The lowest forms were then relaxed in B3LYP-D4 by PySCF, in C-PCM water with SMD's radii, with def2-SVP on H to F, def2-TZVP on heavier atoms (less the main groups' f functions), and diffuse functions on N, chalcogens and halogens. They were ranked by their free energy in ωB97M-V, the main method, less 8 kJ/mol for each bound water, which is our estimate of its gain from outer waters. The lowest was given outer waters, as were any close second and any likely form with one or two more bound waters, which may last only among outer ones. The lowest of those was then taken, by that method and the potential's vibrations, or by DFT's own where those were in doubt. It's used in every method. The model with no outer waters uses the form from which that cluster was begun, which needn't be its own lowest. Except under its clusters, a species is described below as it is with no outer waters.", "outer_waters": "The learned potential searched about 250 arrangements of the outer waters on that form, and B3LYP-D4 relaxed the whole of the likeliest cluster in which the solute keeps its protons and ligands. Its vibrations are from one-sided differences of DFT's forces, less the potential's estimate of their anharmonic error. A solute X has the chemical potential of X(H₂O)₁₂, less that of (H₂O)₁₂ at a twelfth of the liquid's concentration. One minimum so stands for the liquid's many arrangements. Bound waters may come off as it relaxes, which leaves more than 12 outer ones, and those further ones are subtracted at water's own chemical potential. The solute's conformation isn't searched again among the waters, so it may keep an inner hydrogen bond that they would really open. A free ligand, or an ion with only water's ligands, usually has the mean of two or three independent searches. Any CCSD(T) value with outer waters is ωB97M-V's, plus what CCSD(T) changes in the reaction without them, in which each proton is for this counted as H₃O⁺ less H₂O. There is none if a species has another form among the waters.", "free_energies": "All methods share the terms for nuclear motion: a rigid rotor with B3LYP-D4's unscaled harmonic vibrations, from differences of its forces, with Grimme's free-rotor entropy for modes under about 100 cm⁻¹. Small imaginary wavenumbers, which waters' nearly free turns often give, count as real. The terms include the spin's multiplicity and the symmetry number, which for a complex and its clusters is that of its donors on the nearest ideal polyhedron, halved if it's chiral and its ligand isn't. A linear complex has the whole molecule's, if that is larger. Other forms, conformers and orbital degeneracy aren't counted. Solutes are at 1 mol/L, and water is the pure liquid.", "energies": "Final energies are single points by PySCF, in the def2-TZVPD basis with density fitting, in SMD's continuum of water at 25 °C, with SMD18's radii for Br and I and at least 2 Å for each metal. Elements past Kr have def2's scalar-relativistic core potentials, and there is no other relativity, no spin–orbit coupling and no counterpoise correction. The second continuum is C-PCM, with 1.2 times the van der Waals radii (1.32 Å for H, and at least 2.4 Å for metals) and no surface tensions. The values in a vacuum are on the same structures. There most ions with two or more negative charges don't bind their last electrons, which only the basis holds in. CCSD(T) is a composite estimate of its basis limit in a vacuum, with ωB97M-V's solvation energy added: Hartree–Fock in quadruple zeta, MP2's correlation extrapolated from triple and quadruple zeta (both by PySCF), and Psi4's DLPNO-CCSD(T) less its local MP2 in triple zeta, with its normal cut-offs, but for a tight one on pairs and looser ones on triples. The bases are jun-cc-pV(n+d)Z for H, B to F and Al to Cl, cc-pwCVnZ for the d block, and aug-cc-pwCVnZ less its highest diffuse shell for the heavier p block, with core potentials from Cu on. The d block's outer cores and the heavier p block's d shells are correlated, and other cores are frozen. On 14 small reactions of ours, the local approximation was 0.014 eV (0.6% of their mean size) from canonical CCSD(T) on average, and at most 0.04 eV (3%), and bound every complex a little too weakly.", "water": "With outer waters, a water molecule's chemical potential is the step from (H₂O)₁₂ to (H₂O)₁₃, by the means of about 16 searches of each. Without them, it's that of one molecule in the continuum, at 55.34 mol/L.", "protons": "With outer waters, the proton's chemical potential is calculated, as the step from (H₂O)₁₂ to H⁺(H₂O)₁₂. Without them it isn't calculated: its hydration free energy is −1112.5 kJ/mol, which Tissandier and colleagues derived from measurements (as given by Kelly, Cramer and Truhlar, J. Phys. Chem. B 111, 408).", "properties": "Charges, spins and Wiberg's bond orders are of ωB97M-V's orbitals in SMD, in intrinsic atomic orbitals that are built on the free atoms' Hartree–Fock orbitals. The frontier levels are that calculation's too, where the lowest empty one is often a diffuse state, and the dipole is about the centre of mass.", "tests": "Of 464 species that were searched again with twice the starts, 13 came out over 14 kJ/mol lower with outer waters, which is 2.5 powers of ten in a constant, and 13 as much higher. The largest fall was 25 kJ/mol. Of 925 searches of outer waters on ions that had several, 1 ended over 25 kJ/mol above their middle one, or the lower of two. Such a stray is left out, but wouldn't be noticed in a complex with a ligand, which nearly always has only one. In 189 reactions with no outer waters, ωB97M-V/def2-QZVPPD was 2.9 kJ/mol from the main method on average (4.2% of their free energies' mean size). In 189 reactions with no outer waters, ωB97M-V by Psi4 was 0.9 kJ/mol from the main method on average (1.3% of their free energies' mean size).", "runs": "The runs below include those on rival forms, whose warnings needn't apply to the forms that are used."}, "results": [{"model": "with 12 outer waters", "equation": "[TeCl(OH)₃(H₂O)₂] + Cl⁻ + H⁺ ⇌ [TeCl₂(OH)₂(H₂O)] + 2 H₂O", "known_error": "We found too few measured constants of this sort to check it. As a rough guide, this is the check of our binding constants. Against 553 binding constants that were measured, or follow from measured constants, ωB97M-V's values with 12 outer waters were 2.5 powers of ten off on average (50% of their mean size), with a mean error of +1.8.", "scatter": "Independent searches of one solute's outer waters scatter by about 6 kJ/mol, which here is a standard deviation of about 1.5 in the value.", "log₁₀ K of exchange": {"ωB97M-V": -3.4, "PBE0-D3(BJ)": -3.3, "r²SCAN-D4": -3.6, "CCSD(T)": -1.2}, "agreement": "The 4 methods agree in sign, and span 2.4, or 71% of ωB97M-V's value. They share the structures and the model of the water, whose errors aren't in that spread."}, {"model": "with no outer waters", "equation": "[TeCl(OH)₃(H₂O)₂] + Cl⁻ + H⁺ ⇌ [TeCl₂(OH)₂(H₂O)] + 2 H₂O", "known_error": "We found too few measured constants of this sort to check it. As a rough guide, this is the check of our binding constants. Against 553 binding constants that were measured, or follow from measured constants, ωB97M-V's values with no outer waters were 9.3 powers of ten off on average (185% of their mean size), with a mean error of +9.3.", "log₁₀ K of exchange": {"ωB97M-V": 4.8, "PBE0-D3(BJ)": 9.4, "r²SCAN-D4": 8.0, "LC-ωPBE-D3(BJ)": 8.2, "CCSD(T)": 8.7}, "agreement": "The 5 methods agree in sign, and span 4.6, or 96% of ωB97M-V's value. They share the structures and the model of the water, whose errors aren't in that spread.", "in_another_continuum": {"ωB97M-V in C-PCM": -0.4}}], "free_energy's_parts_kJ_per_mol": {"ωB97M-V energy in a vacuum": -1422.9, "ωB97M-V SMD solvation": 261.9, "the protons' cited hydration": 1112.5, "B3LYP-D4 nuclear motion, with spin and symmetry": 21.0, "total with no outer waters": -27.6, "ωB97M-V change to the model with outer waters": 47.0, "total with 12 outer waters": 19.4}, "species": [{"species": "[TeCl(OH)₃(H₂O)₂]", "spin": "singlet", "coordination_number": 6, "shape": "distorted octahedral", "opposite_each_other": ["Cl and OH", "H₂O and OH", "H₂O and OH"], "bonds_to_the_centre": [{"donor": "Cl", "B3LYP-D4_lengths_Å": [2.743], "ωB97M-V_bond_orders": [0.33]}, {"donor": "OH", "B3LYP-D4_lengths_Å": [1.974, 1.985, 1.999], "ωB97M-V_bond_orders": [0.73, 0.72, 0.68]}, {"donor": "H₂O", "B3LYP-D4_lengths_Å": [2.732, 2.742], "ωB97M-V_bond_orders": [0.09, 0.09]}], "ωB97M-V_charges_e": {"Te": 2.05, "Cl": -0.72, "H₂O, on average": 0.06, "OH, on average": -0.48}, "most_positive_proton": {"on": "O", "ωB97M-V_charge_e": 0.421, "B3LYP-D4_bond_length_Å": 0.971}, "ωB97M-V_levels_eV": {"highest filled": -9.665, "lowest empty": 0.458}, "ωB97M-V_dipole_D": 12.05, "ωB97M-V_SMD_solvation_energy_kJ_per_mol": -150.6, "CCSD_T1_diagnostic": 0.0142, "B3LYP-D4_zero_point_energy_kJ_per_mol": 228.3, "symmetry_number": 1, "searched": {"relaxations by the learned potential": 132, "constitutions ranked by DFT": 7, "forms that DFT began to relax": 6}, "other_forms": [{"form": "[TeCl(OH)₃(H₂O)]", "spin": "singlet", "shape": "square pyramidal", "donors": {"Cl": 1, "OH": 3, "H₂O": 1}, "free_energy_above_it_with_no_outer_waters_kJ_per_mol": {"ωB97M-V": -9.8, "PBE0-D3(BJ)": -10.3, "r²SCAN-D4": -8.9, "LC-ωPBE-D3(BJ)": -12.1}}, {"form": "[TeCl(OH)₃]", "spin": "singlet", "shape": "seesaw", "donors": {"Cl": 1, "OH": 3}, "free_energy_above_it_with_no_outer_waters_kJ_per_mol": {"ωB97M-V": -17.4, "PBE0-D3(BJ)": -18.3, "r²SCAN-D4": -15.0, "LC-ωPBE-D3(BJ)": -22.2}}], "forms_compared_with_outer_waters": {"about": "Each is from its own search, and as DFT left it. Their free energies are by ωB97M-V and the learned potential's vibrations, and are unsure by about 10 kJ/mol. ", "forms": [{"form": "[TeCl(OH)₃(H₂O)₂]", "spin": "singlet", "shape": "octahedral", "donors": {"Cl": 1, "H₂O": 2, "OH": 3}, "free_energy_kJ_per_mol": 0}, {"form": "[TeCl(OH)₃(H₂O)]", "spin": "singlet", "shape": "square pyramidal", "donors": {"Cl": 1, "OH": 3, "H₂O": 1}, "free_energy_kJ_per_mol": 12}]}, "its_clusters_with_outer_waters": [{"hydrogen_bonds_given_to_the_outer_waters": 7, "hydrogen_bonds_taken_from_them": 7, "ωB97M-V_charge_on_them_e": 0.13, "B3LYP-D4_bonds_to_the_centre_Å": {"Cl": [3.052], "OH": [1.956, 1.973, 1.979], "H₂O": [2.69, 2.71]}, "ωB97M-V_chemical_potential_less_that_with_no_outer_waters_kJ_per_mol": -2.8}]}, {"species": "Cl⁻", "spin": "singlet", "ωB97M-V_most_negative_donor's_charge_e": -1.0, "ωB97M-V_levels_eV": {"highest filled": -8.9, "lowest empty": 2.17}, "ωB97M-V_dipole_D": 0.0, "ωB97M-V_SMD_solvation_energy_kJ_per_mol": -269.7, "CCSD_T1_diagnostic": 0.0066, "B3LYP-D4_zero_point_energy_kJ_per_mol": 0.0, "symmetry_number": 1, "its_clusters_with_outer_waters": [{"hydrogen_bonds_given_to_the_outer_waters": 0, "hydrogen_bonds_taken_from_them": 4, "ωB97M-V_charge_on_them_e": -0.25, "ωB97M-V_chemical_potential_less_that_with_no_outer_waters_kJ_per_mol": -32.2}, {"hydrogen_bonds_given_to_the_outer_waters": 0, "hydrogen_bonds_taken_from_them": 4, "ωB97M-V_charge_on_them_e": -0.27, "ωB97M-V_chemical_potential_less_that_with_no_outer_waters_kJ_per_mol": -30.5}, {"hydrogen_bonds_given_to_the_outer_waters": 0, "hydrogen_bonds_taken_from_them": 4, "ωB97M-V_charge_on_them_e": -0.26, "ωB97M-V_chemical_potential_less_that_with_no_outer_waters_kJ_per_mol": -31.9}]}, {"species": "[TeCl₂(OH)₂(H₂O)]", "spin": "singlet", "coordination_number": 5, "shape": "distorted square pyramidal", "opposite_each_other": ["Cl and Cl", "H₂O and OH"], "bonds_to_the_centre": [{"donor": "Cl", "B3LYP-D4_lengths_Å": [2.497, 2.568], "ωB97M-V_bond_orders": [0.59, 0.51]}, {"donor": "OH", "B3LYP-D4_lengths_Å": [1.966, 1.983], "ωB97M-V_bond_orders": [0.76, 0.73]}, {"donor": "H₂O", "B3LYP-D4_lengths_Å": [2.627], "ωB97M-V_bond_orders": [0.12]}], "ωB97M-V_charges_e": {"Te": 1.91, "Cl, on average": -0.55, "OH, on average": -0.45, "H₂O": 0.08}, "most_positive_proton": {"on": "O", "ωB97M-V_charge_e": 0.427, "B3LYP-D4_bond_length_Å": 0.972}, "ωB97M-V_levels_eV": {"highest filled": -9.95, "lowest empty": -0.007}, "ωB97M-V_dipole_D": 7.04, "ωB97M-V_SMD_solvation_energy_kJ_per_mol": -96.9, "CCSD_T1_diagnostic": 0.0144, "B3LYP-D4_zero_point_energy_kJ_per_mol": 135.3, "symmetry_number": 1, "searched": {"relaxations by the learned potential": 132, "constitutions ranked by DFT": 12, "forms that DFT began to relax": 6}, "other_forms": [{"form": "[TeCl₂(OH)₂]", "spin": "singlet", "shape": "seesaw", "donors": {"Cl": 2, "OH": 2}, "free_energy_above_it_with_no_outer_waters_kJ_per_mol": {"ωB97M-V": -5.6, "PBE0-D3(BJ)": -4.7, "r²SCAN-D4": -2.1, "LC-ωPBE-D3(BJ)": -7.9}}, {"form": "[TeCl₂(OH)₂(H₂O)₂]", "spin": "singlet", "shape": "octahedral", "donors": {"Cl": 2, "H₂O": 2, "OH": 2}, "free_energy_above_it_with_no_outer_waters_kJ_per_mol": {"ωB97M-V": 24.7, "PBE0-D3(BJ)": 25.4, "r²SCAN-D4": 22.7, "LC-ωPBE-D3(BJ)": 27.6}}], "B3LYP-D4_harmonic_wavenumbers_cm⁻¹": "37 79 88 118 124 174 182 201 216 222 236 247 260 373 445 549 589 948 998 1562 3699 3712 3743 3824", "B3LYP-D4_atoms_Å": "Te 0.000 0.000 0.000; Cl 2.494 0.122 -0.040; Cl -2.542 0.086 -0.360; O 0.092 1.653 -1.061; O -0.099 1.825 1.887; O 0.163 -1.199 -1.572; H -0.575 2.613 1.577; H -0.719 -1.430 -1.918; H -0.617 1.499 2.641; H -0.813 1.957 -1.267", "forms_compared_with_outer_waters": {"about": "Each is from its own search, and as DFT left it. Their free energies are by ωB97M-V and the learned potential's vibrations, and are unsure by about 10 kJ/mol. ", "forms": [{"form": "[TeCl₂(OH)₂(H₂O)]", "spin": "singlet", "shape": "square pyramidal", "donors": {"Cl": 2, "OH": 2, "H₂O": 1}, "free_energy_kJ_per_mol": 0}, {"form": "[TeCl₂(OH)₂]", "spin": "singlet", "shape": "seesaw", "donors": {"Cl": 2, "OH": 2}, "free_energy_kJ_per_mol": 7}]}, "its_clusters_with_outer_waters": [{"hydrogen_bonds_given_to_the_outer_waters": 4, "hydrogen_bonds_taken_from_them": 5, "ωB97M-V_charge_on_them_e": 0.14, "B3LYP-D4_bonds_to_the_centre_Å": {"Cl": [2.504, 2.712], "OH": [1.929, 1.97], "H₂O": [2.506]}, "ωB97M-V_chemical_potential_less_that_with_no_outer_waters_kJ_per_mol": 1.6}], "the_first_cluster's_B3LYP-D4_atoms_Å": "Te 0.000 0.000 0.000; Cl 2.402 0.689 -0.149; Cl -2.614 -0.711 0.130; O -0.407 0.928 -1.642; O -0.318 2.245 1.066; O 0.418 -1.610 -1.055; H -0.111 3.011 0.465; H -0.246 -1.790 -1.799; H -1.271 2.330 1.305; H -0.997 1.753 -1.597; O -1.831 3.048 -2.047; H -2.715 3.141 -1.610; H -1.985 2.787 -2.988; O -4.135 3.361 -0.643; H -3.848 2.939 0.200; H -4.879 2.823 -0.953; O -3.149 -0.217 -3.185; H -2.783 0.563 -3.668; H -3.114 0.022 -2.243; O -1.283 -2.218 -2.995; H -1.793 -2.914 -2.520; H -1.933 -1.482 -3.129; O 0.207 4.235 -0.694; H -0.529 3.973 -1.296; H -0.013 5.129 -0.391; O 0.867 -1.853 -4.738; H 1.594 -1.973 -4.084; H 0.066 -2.109 -4.231; O 0.568 0.884 -4.247; H 0.671 -0.063 -4.506; H 0.372 0.848 -3.287; O -2.678 -3.810 -1.207; H -3.579 -4.078 -1.443; H -2.796 -3.029 -0.635; O -3.037 2.133 1.577; H -3.110 1.182 1.362; H -3.398 2.228 2.473; O 2.678 -2.082 -2.603; H 3.278 -1.321 -2.577; H 1.960 -1.858 -1.968; O -1.977 1.894 -4.506; H -1.053 1.550 -4.591; H -2.244 2.237 -5.390; O -2.738 2.873 -6.983; H -3.552 2.464 -7.317; H -2.936 3.823 -6.959"}], "run_times": ["a search by a learned potential (OrbMol-v2, with a cheap continuum), with single points and forces by B3LYP-D4 in C-PCM water in PySCF, 2 runs (13 to 14 atoms): 129 to 148 s each on 8 vCPUs (Intel Xeon).", "relaxation of the likeliest forms by B3LYP-D4 in C-PCM water, in PySCF, 2 runs (13 to 14 atoms): 183 to 228 s each on 8 vCPUs (AMD EPYC).", "a search by a learned potential (OrbMol-v2, with a cheap continuum), with single points by B3LYP-D4 in C-PCM water in PySCF (3 atoms): 18 s on 8 vCPUs (AMD EPYC).", "relaxation of the likeliest forms by B3LYP-D4 in C-PCM water, in PySCF (3 atoms): 17 s on 4 vCPUs (AMD EPYC).", "vibrations by B3LYP-D4 in C-PCM water, in PySCF, 5 runs (3 to 11 atoms): 5 to 344 s each on 4 vCPUs (AMD EPYC, Intel Xeon).", "def2-TZVPD single points in PySCF, in four functionals in SMD water, and in ωB97M-V also in C-PCM and a vacuum, 10 runs (1 to 14 atoms): 9 to 285 s each on 4 vCPUs (AMD EPYC, Intel Xeon).", "vibrations by B3LYP-D4 in C-PCM water, in PySCF, 2 runs (13 to 14 atoms): 196 to 211 s each on 16 vCPUs (AMD EPYC).", "a search for forms with more bound waters by a learned potential (OrbMol-v2, with a cheap continuum), with single points by B3LYP-D4 in C-PCM water in PySCF, 2 runs (13 to 14 atoms): 35 to 38 s each on 8 vCPUs (Intel Xeon).", "a search of outer waters by a learned potential (OrbMol-v2, with a cheap continuum), 9 runs (37 to 50 atoms): 419 to 839 s each on 32 vCPUs (AMD EPYC, Intel Xeon).", "relaxation with outer waters by B3LYP-D4 in C-PCM water, in PySCF, 9 runs (37 to 50 atoms): 310 to 827 s each on 16 vCPUs (AMD EPYC, Intel Xeon).", "def2-TZVPD single points in PySCF, in three functionals in SMD water, 6 runs (43 to 50 atoms): 682 to 1,222 s each on 16 vCPUs (AMD EPYC).", "vibrations with outer waters by B3LYP-D4 in C-PCM water, in PySCF, 7 runs (37 to 50 atoms): 642 to 1,951 s each on 32 vCPUs (AMD EPYC).", "single point by B3LYP-D4 in C-PCM water, in PySCF (1 atoms): 11 s on 4 vCPUs (AMD EPYC).", "def2-TZVPD single points in PySCF, in three functionals in SMD water, 3 runs (37 atoms): 535 to 639 s each on 8 vCPUs (AMD EPYC, Intel Xeon)."]}